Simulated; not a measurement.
{"formula": "Ba3MgIr2O9", "space_group": "P6_3/mmc", "property": "vacancy", "of": {"defect": "Ba vacancy", "charge": 0}, "method": {"name": "r²SCAN supercell, relaxed in a fixed cell", "program": "dft", "known_error": "In 25 pure metals the vacancy's energy was 0.3 eV from the measured one on average and up to 1.1 eV off; no alloy or metallic compound was checked, and of magnetic compounds only two oxides, whose O vacancies were 0.3 and 0.9 eV too high."}, "notes": ["An element's sites are numbered in the order in which the structure lists them.", "The values leave out spin–orbit coupling.", "The remaining notes are on the crystal's structure and ground state.", "Without a U, r²SCAN can turn an insulating oxide or halide with moments into a metal.", "The magnetic orders were compared without spin–orbit coupling, which is strong on Ir, and can change which is lowest.", "r²SCAN can give a metal moments that are too large, or that the real one lacks, and can choose the wrong order."], "caution": "The crystal's structure or ground state is in some doubt; see the notes after the results.", "structure": {"cell": {"a": 5.759, "c": 14.18}, "sites": [["Ba", "2b", 0, 0, 0.25], ["Ba", "4f", "1/3", "2/3", 0.0849], ["Mg", "2a", 0, 0, 0], ["Ir", "4f", "1/3", "2/3", 0.6602], ["O", "6h", 0.5099, 0.0198, 0.25], ["O", "12k", 0.1728, 0.3456, 0.5832]], "relaxed_in": "r²SCAN", "starting_structure": "a calculated one from the Materials Project"}, "values": {"formation_energy_with_its_atom_put_in_its_element_eV": null, "element_as": null, "change_of_net_moment_muB": null}, "ground_state": {"method": "r²SCAN", "program": "dft", "energy_above_hull_meV_per_atom": 6, "magnetic_order": "antiferromagnetic"}, "notes_on_the_results": {"notes": ["Its energy isn't settled. The crystal itself has a lower form, into which the defect lets it relax. With the atom put back, the supercell of 120 atoms relaxes to 5 meV per atom under the crystal, or 0.57 eV in all. There Ir has moved furthest, by 0.08 Å, and to within 0.1 Å the space group is P6_3/mmc. In a metal, so small a gain may come from the sampling of k-points. It changes the moments of atoms over 5.0 Å away by up to 0.4 μB, so the supercell has left the crystal's magnetic state. In a supercell of 120 atoms that repeats every 11.5 Å, the calculation gave 7.13 eV for the vacancy on Ba2, against bcc Ba (space group Im-3m). The vacancy is set against the supercell relaxed without it, which lies 0.57 eV under the undistorted crystal. The cell's net moment changed by 0.91 μB. A lone vacancy's energy in this crystal may be very different, so nothing here counts as a value. A learned potential (PET-OMat) gave DFT its first guess.", "The remaining notes are on the crystal's structure and ground state.", "Spin–orbit coupling takes the ground state's density of states at the Fermi level from 0.18 to 0.54 per eV per atom. So large a change may come from a sharp peak, and is then unreliable.", "By the formula's charges, its Ir has four 5d electrons, and in an octahedron spin–orbit coupling usually leaves such an ion with no moment (J = 0). So the real crystal may well have no moments on Ir, and no order of them. In our tests K₂OsBr₆ and Ba₂YIrO₆ kept their moments even with the coupling, though both are really non-magnetic (Warzanowski et al., doi:10.1103/PhysRevB.108.125120, 2023; and Hammerath et al., arXiv:1707.06027, 2017).", "Spin–orbit coupling takes the ground state's largest spin moment from 0.34 to 0.23 μB."]}, "run_times": {"this_property": ["Choice of a supercell: 1 s on 16 vCPUs (Intel Xeon).", "The learned potential PET-OMat, relaxations of a supercell with a vacancy (119 atoms, 2 defect positions): 84 s on 16 vCPUs (Intel Xeon).", "r²SCAN relaxation in a fixed cell, 3 runs (16 k-points, spin-polarised): from 3.1 min (120 atoms, 5 steps) to 6.8 min (119 atoms, 11 steps) on 16 vCPUs (AMD EPYC), summing to 15 min.", "r²SCAN single point, 8 runs (spin-polarised): from 34 s (60 atoms, 32 k-points) to 12 min (119 atoms, 96 k-points) on 16 vCPUs (AMD EPYC), summing to 34 min.", "Together these used 13 vCPU-hours.", "Its runs, timed or not, include those on the perfect crystal, but not any shared ones behind its element's energy."]}}